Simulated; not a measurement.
{"formula": "SrPd3P", "space_group": "P4/nmm", "property": "Bader charges", "method": {"name": "r²SCAN, with Bader's analysis of the density", "program": "our DFT code", "known_error": "In our tests on over 100 crystals, our DFT code's and VASP's mean charges of an element differed by 0.01 e in the median, and by about 0.3 e at most, in perchlorates, where our DFT code's match a calculation with all the electrons."}, "notes": ["Sites are numbered by element in the order of the structure's list, and are given only where an element's atoms differ by 0.05 e or more.", "A Bader charge is not an oxidation state: in a salt it's usually smaller, and in an alloy it also counts how the atoms share the space.", "Our own script averages the atoms' charges, and gives any maximum of the density on a bond between two like atoms of a non-metal or metalloid to those atoms.", "Electrons between the atoms, as in an electride, count as an atom's unless the density has a maximum there."], "values": {"mean_charges_e": {"Sr": 1.43, "Pd": -0.35, "P": -0.37}, "charges_of_unlike_sites_e": {"Pd1": -0.5, "Pd2": -0.28}, "mean_basin_volumes_Å3": {"Sr": 17.2, "Pd": 19.7, "P": 16.5}}, "structure": {"origin_choice": 2, "cell": {"a": 5.92, "c": 5.298}, "sites": [["Sr", "2a", 0.75, 0.25, 0], ["Pd", "2c", 0.25, 0.25, 0.1485], ["Pd", "4e", 0, 0, 0.5], ["P", "2c", 0.25, 0.25, 0.7157]], "relaxed_in": "r²SCAN", "starting_structure": "a calculated one, made by putting other elements into a structure from the Materials Project or the Crystallography Open Database and relaxing it with the learned potential PET-OMat"}, "ground_state": {"method": "r²SCAN", "program": "our DFT code", "energy_above_hull_meV_per_atom": 12, "magnetic_order": "none"}, "notes_on_the_results": {"notes": ["The remaining notes are on the crystal's structure and ground state.", "The crystal lies 12 meV per atom above another structure of this formula, one from OQMD in space group I4_1md."]}, "run_times": {"this_property": ["Our DFT code, r²SCAN single point with Bader charges (10 atoms, 490 k-points): 27 s on 4 vCPUs (AMD EPYC)."]}}